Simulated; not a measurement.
{"property": "core-level binding energies and their shifts (XPS)", "surface": "Ir(111), with a quarter layer of O in fcc hollows (2×2)", "species": "SiMe3(NMe2) ((dimethylamino)trimethylsilane), after a reaction on the surface. It is split into C4H12NSi (bonded to the surface's Ir and O) and CH3 (bonded to the surface's O). Within the adsorbate 1 Si–C bond opened. Within the slab 2 Ir–O bonds opened.", "structure_from": "r²SCAN+rVV10 in our DFT code relaxed it, after a search with a learned potential. That search was for the whole adsorbate and met this product on the way, so other products may lie lower, and the barrier to it wasn't calculated. In that functional it lies at -2.17 eV from the clean slab and the free adsorbate.", "series": ["Core levels of the products of the adsorption of trimethylsilyl compounds, Me3SiX, on Ir(111), with a quarter layer of O in fcc hollows (2×2), changing the group X", "Core levels of the products of the adsorption of SiMe3(NMe2) on metals with adsorbed O, changing the metal, with its usual cover of O"], "slab": "The slab was cut from the bulk crystal, with 4 atomic layers. The lowest 2 are held at the bulk's places. Here its cell has 64 Ir, 4 O, Si, 5 C, 15 H and N in all, on 1.02 nm², which makes 0.98 of the added species per nm².", "definition": "A binding energy is the energy that takes one electron out of that atom's core shell, with the other electrons relaxed and the nuclei held, as in the main line of an X-ray photoelectron spectrum (XPS). It counts from the Fermi level. For a shift from a gas, the clean face's work function is added. A shift is this line less the other, so that a positive one is a higher binding energy. Its initial-state part is the change in the depth of the shell's Kohn–Sham level without a hole, and its final-state part is the rest, which is negative where the hole is better screened. Satellites, multiplets and vibrations are left out.", "method": "Plane-wave PAW DFT in VASP 6.6.1, in r²SCAN, RPBE and PBEsol, all on that one structure, with a cutoff of 450 eV, real-space projectors, Gaussian smearing of 0.15 eV, a shifted 3×3 mesh, and the Coulomb kernel cut off across the vacuum. The PAW files are Ir, O, Si_GW, C, H and N_GW. Each energy is the difference of two self-consistent total energies, with and without the hole (ΔSCF). The hole is spherical and has no spin, and the rest of the core is frozen. The runs have no spin. The electron goes to the Fermi level. Our own classical correction, for a charge and its mirror image with the calculated dipole, takes out the repulsion of the hole's periodic images. Charges are Bader's, from critic2, and count the hole's own. They're only a rough guide to a shift, since a hole makes its atom's basin swell, and the border between two atoms of one element moves easily. So a species' gain of Bader electrons overstates what the hole draws from the slab, most of all where its atom is bonded to the surface. A bond here is a distance within about 0.4 Å of the sum of two covalent radii. For H that is 0.3 Å, so a line's fragment may be named without an H that bridges to the surface.", "scale": "The calculation gives only differences, so each functional is made to match one measured line of each element, which no shift depends on: Si 2p3/2 at 107.1 eV in SiH4 gas (our estimate from the 107.3 eV that Ozaki et al., 2016 give for Si 2p, which we take for the doublet's centre); N 1s at 405.52 eV in NH3 gas (as given by Jana and Herbert, 2023); C 1s at 290.84 eV in CH4 gas (as given by Wang and Chong, 2025); O 1s at 539.9 eV in H2O gas (as given by Ozaki et al., 2016); Ir 4f7/2 at 60.8 eV from the Fermi level in iridium (as given by the X-Ray Data Booklet).", "known_errors": "Our lab check was on faces of metals, clean and with atoms or small molecules. r²SCAN missed 19 measured shifts of the substrate's own top atoms by 0.07 eV on average, or 20% of their mean size (RPBE by 0.06 eV and PBEsol by 0.06 eV), and by 0.1 at most, and had the right sign in 15 of the 15 of 0.2 eV or more. It missed 34 binding energies by 0.20 eV on average, or 0.05% (RPBE by 0.26 eV and PBEsol by 0.27 eV), and by 0.7 at most. In a change of those from one species or surface to another it missed by 0.29 eV, or 23% of the changes' mean size. That met our own marks. It had no case like this one, with such a species on this sort of substrate, so these values' errors may be larger. On the molecules by which we chose the PAW files, r²SCAN's shifts differed on average from those of all-electron PySCF, whose whole core relaxes, by 0.18 eV for Si (7%; 6 molecules; 0.11 eV in the final-state part alone), 0.04 eV for N (1%; 8 molecules; 0.02 eV in the final-state part alone), 0.05 eV for C (1%; 10 molecules; 0.03 eV in the final-state part alone) and 0.03 eV for O (2%; 8 molecules; 0.05 eV in the final-state part alone). No all-electron calculation has tested the frozen core of Ir. In tests on Al, Cu or Ru, a line moved by 0.02 eV on average and 0.07 at most with the holes twice as far apart, at the same coverage (6 holes, in PBEsol); by 0.01 eV on average and 0.02 at most with a finer k-mesh (6 holes, in PBEsol); by 0.04 eV on average and 0.14 at most with a cutoff of 600 eV and exact projectors (6 holes, in r²SCAN). At the top of a tall species the holes' distance moved one by 0.11 eV. No thicker slab of a metal was tested. No shift of a surface species from a free molecule was checked against measurements, and such a one also has the error of the face's vacuum level. The lines are for this coverage, and include the field of the species in the other cells. In three PBEsol tests outside metals, a quarter of the coverage moved a line by 0.14 to 0.37 eV, or 14 to 27% of the species' change to the vacuum level. A line also depends on its structure: bonds 0.02 Å shorter moved one molecule's Hf 4f by 0.22 eV.", "substrate": {"about": "Its own lines are of a hole in a supercell of 64 atoms of the bulk crystal, at the slab's calculated lattice. The scales' crystals have lattices of their own, so even a pure metal's line can differ a little from the one that sets its scale.", "binding_energy_eV": {"Ir 4f7/2": {"r²SCAN": 60.81, "RPBE": 60.81, "PBEsol": 60.81}}, "clean_face's_work_function_eV": {"r²SCAN": 5.71, "RPBE": 5.47, "PBEsol": 5.73}, "work_function_with_the_species_in_r²SCAN_eV": 3.77}, "lines": [{"line": "Si 2p3/2", "atom": "Si1", "which_is": "Si in C4H12NSi, bonded to N and 2 C, and to O of the surface", "atoms_like_it_with_itself": 1, "bond_lengths_ang": {"N": [1.81], "C": [1.85, 1.87], "surface O": [1.67]}, "height_over_the_clean_face's_outermost_heavy_atom_ang": 2.0, "binding_energy_eV": {"r²SCAN": 101.67, "RPBE": 101.65, "PBEsol": 101.57}, "shifts": [{"from": "free SiMe3(NMe2)'s Si bonded to N and 3 C", "eV": {"r²SCAN": 1.52, "RPBE": 1.34, "PBEsol": 1.45}, "initial-state_part_in_r²SCAN_eV": 3.22, "final-state_part_in_r²SCAN_eV": -1.7}], "in_r²SCAN": {"bader_charge_without_and_with_the_hole_e": [2.93, 2.4], "species'_gain_of_bader_electrons_with_the_hole": 0.51, "correction_for_the_hole's_images_already_included_eV": -0.11}}, {"line": "N 1s", "atom": "N2", "which_is": "N in C4H12NSi, bonded to 2 C and Si, and to Ir of the surface", "atoms_like_it_with_itself": 1, "bond_lengths_ang": {"C": [1.49, 1.49], "Si": [1.81], "surface Ir": [2.34]}, "height_over_the_clean_face's_outermost_heavy_atom_ang": 1.2, "binding_energy_eV": {"r²SCAN": 399.25, "RPBE": 399.32, "PBEsol": 399.41}, "shifts": [{"from": "free SiMe3(NMe2)'s N bonded to 2 C and Si", "eV": {"r²SCAN": 1.23, "RPBE": 1.1, "PBEsol": 1.26}, "initial-state_part_in_r²SCAN_eV": 3.86, "final-state_part_in_r²SCAN_eV": -2.63}], "in_r²SCAN": {"bader_charge_without_and_with_the_hole_e": [-1.39, -1.27], "species'_gain_of_bader_electrons_with_the_hole": 0.42, "correction_for_the_hole's_images_already_included_eV": -0.06}}, {"line": "C 1s", "atom": "C3", "which_is": "C in CH3, bonded to 3 H, and to O of the surface", "atoms_like_it_with_itself": 1, "bond_lengths_ang": {"H": [1.09, 1.09, 1.09], "surface O": [1.44]}, "height_over_the_clean_face's_outermost_heavy_atom_ang": 1.7, "binding_energy_eV": {"r²SCAN": 286.17, "RPBE": 286.13, "PBEsol": 286.04}, "shifts": [{"from": "free SiMe3(NMe2)'s C bonded to 3 H and Si", "eV": {"r²SCAN": 2.21, "RPBE": 1.95, "PBEsol": 2.03}, "initial-state_part_in_r²SCAN_eV": 4.07, "final-state_part_in_r²SCAN_eV": -1.86}], "in_r²SCAN": {"bader_charge_without_and_with_the_hole_e": [0.4, -0.64], "species'_gain_of_bader_electrons_with_the_hole": 0.81, "correction_for_the_hole's_images_already_included_eV": -0.06}}, {"line": "C 1s", "atom": "C4", "which_is": "C in C4H12NSi, bonded to 3 H and N", "atoms_like_it_with_itself": 2, "bond_lengths_ang": {"H": [1.09, 1.09, 1.09], "N": [1.49]}, "height_over_the_clean_face's_outermost_heavy_atom_ang": 1.7, "binding_energy_eV": {"r²SCAN": 285.21, "RPBE": 285.25, "PBEsol": 285.17}, "shifts": [{"from": "free SiMe3(NMe2)'s C bonded to 3 H and N", "eV": {"r²SCAN": -0.24, "RPBE": -0.37, "PBEsol": -0.23}, "initial-state_part_in_r²SCAN_eV": 2.02, "final-state_part_in_r²SCAN_eV": -2.26}], "in_r²SCAN": {"bader_charge_without_and_with_the_hole_e": [0.28, -0.83], "species'_gain_of_bader_electrons_with_the_hole": 0.37, "correction_for_the_hole's_images_already_included_eV": -0.07}}, {"line": "C 1s", "atom": "C5", "which_is": "C in C4H12NSi, bonded to 3 H and Si", "atoms_like_it_with_itself": 2, "bond_lengths_ang": {"H": [1.09, 1.09, 1.09], "Si": [1.85]}, "height_over_the_clean_face's_outermost_heavy_atom_ang": 2.2, "doubt": "With a hole in every cell the work function is under 2 eV, so the species probably draws too many electrons. In one such test, putting the holes twice as far apart cut those by 30%, and the line by 0.11 eV.", "binding_energy_eV": {"r²SCAN": 284.18, "RPBE": 284.26, "PBEsol": 284.19}, "shifts": [{"from": "free SiMe3(NMe2)'s C bonded to 3 H and Si", "eV": {"r²SCAN": 0.22, "RPBE": 0.08, "PBEsol": 0.18}, "initial-state_part_in_r²SCAN_eV": 2.0, "final-state_part_in_r²SCAN_eV": -1.78}], "in_r²SCAN": {"bader_charge_without_and_with_the_hole_e": [-0.8, -1.44], "species'_gain_of_bader_electrons_with_the_hole": 0.34, "range_of_the_like_atoms'_initial-state_shifts_from_this_one_eV": [0.0, 0.34], "correction_for_the_hole's_images_already_included_eV": -0.13}}, {"line": "O 1s", "atom": "O6", "which_is": "surface O bonded to Ir, and to C and Si of the species", "atoms_like_it_with_itself": 1, "bond_lengths_ang": {"Ir": [2.38], "species C": [1.44], "species Si": [1.67]}, "height_over_the_clean_face's_outermost_heavy_atom_ang": 1.1, "binding_energy_eV": {"r²SCAN": 532.42, "RPBE": 532.4, "PBEsol": 532.48}, "in_r²SCAN": {"bader_charge_without_and_with_the_hole_e": [-1.34, -0.81], "correction_for_the_hole's_images_already_included_eV": -0.06}}, {"line": "Ir 4f7/2", "atom": "Ir7", "which_is": "surface Ir bonded to 9 Ir, and to N of the species", "atoms_like_it_with_itself": 1, "bond_lengths_ang": {"Ir": "2.70 to 2.82", "species N": [2.34]}, "height_over_the_clean_face's_outermost_heavy_atom_ang": -1.1, "binding_energy_eV": {"r²SCAN": 60.4, "RPBE": 60.39, "PBEsol": 60.42}, "shifts": [{"from": "the substrate's own line", "eV": {"r²SCAN": -0.41, "RPBE": -0.42, "PBEsol": -0.39}, "initial-state_part_in_r²SCAN_eV": -0.45, "final-state_part_in_r²SCAN_eV": 0.04}], "in_r²SCAN": {"bader_charge_without_and_with_the_hole_e": [0.08, -0.08], "correction_for_the_hole's_images_already_included_eV": 0.0}}], "agreement_of_the_functionals": {"shifts_whose_sign_they_agree_on": 5, "shifts_whose_sign_they_disagree_on": 0, "other_shifts_within_0.1_eV_of_zero_in_one_or_more": 1, "their_mean_span": "0.15 eV, or 16% of the shifts' mean size"}, "clean_face's_top_atoms'_binding_energies_in_r²SCAN_eV": ["O bonded to 3 Ir, 0.0 Å deep: 530.22", "Ir bonded to O and 9 Ir, 1.2 Å deep: 60.71", "Ir bonded to 9 Ir, 1.3 Å deep: 60.08", "Ir bonded to 12 Ir, 3.4 Å deep: 60.88"], "structure": {"about": "In Å, with z along the outward normal. The atoms with lines are numbered, and the rest of the species and the slab's nearest atoms follow.", "cell_ang": [[10.844, 0.0, 0.0], [-5.422, 9.391, 0.0], [0.0, 0.0, 23.0]], "atoms": ["Si1 0.00 0.00 0.00", "N2 -0.18 -1.63 -0.78", "C3 1.76 1.96 -0.32", "C4 0.99 -2.44 -0.33", "C5 -1.52 1.04 0.20", "O6 1.19 0.76 -0.89", "Ir7 -0.26 -1.66 -3.12", "H 1.07 2.80 -0.42", "H 2.68 2.18 -0.88", "H 2.02 1.79 0.73", "H -1.80 1.60 -0.69", "H -1.30 1.75 1.00", "H -2.39 0.45 0.51", "C 0.69 -0.25 1.72", "H 0.11 -0.99 2.28", "H 0.62 0.68 2.28", "H 1.73 -0.58 1.73", "C -1.40 -2.27 -0.19", "H 1.92 -1.96 -0.65", "H 0.94 -3.43 -0.77", "H 0.98 -2.54 0.76", "H -2.29 -1.74 -0.52", "H -1.33 -2.25 0.90", "H -1.45 -3.30 -0.52", "O 5.10 4.55 -1.98", "O -3.04 -0.15 -2.00", "Ir 1.07 0.68 -3.26", "Ir 1.09 -4.04 -3.26", "Ir 2.42 2.99 -3.31", "Ir 2.44 -1.70 -3.31", "Ir -1.63 0.70 -3.25", "O -0.29 4.58 -1.97", "Ir 1.04 -0.91 -5.43", "Ir -1.70 -4.01 -3.24", "Ir -3.02 -1.75 -3.24", "Ir -0.30 -3.24 -5.45", "Ir -1.64 -0.91 -5.46", "Ir 3.79 0.66 -3.32", "Ir -0.31 2.99 -3.25", "Ir 2.41 -6.38 -3.30", "Ir 5.13 2.96 -3.24"]}, "run_times": ["the ground state of a slab in VASP, in PBEsol and then RPBE and then r²SCAN (90 atoms): 2,571 s on 16 vCPUs (AMD EPYC).", "a core hole of a slab in VASP, in PBEsol and then RPBE and then r²SCAN, 7 runs (90 atoms): 1,927 to 3,209 s each on 16 vCPUs (AMD EPYC, Intel Xeon)."]}